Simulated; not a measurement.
{"formula": "CaTe2F10", "space_group": "C2/c", "property": "Bader charges", "method": {"name": "r²SCAN+rVV10, with Bader's analysis of the density", "program": "our DFT code", "known_error": "In our tests on over 100 crystals, our DFT code's and VASP's mean charges of an element differed by 0.01 e in the median, and by about 0.3 e at most, in perchlorates, where our DFT code's match a calculation with all the electrons."}, "notes": ["Sites are numbered by element in the order of the structure's list, and are given only where an element's atoms differ by 0.05 e or more.", "A Bader charge is not an oxidation state: in a salt it's usually smaller, and in an alloy it also counts how the atoms share the space.", "Our own script averages the atoms' charges, and gives any maximum of the density on a bond between two like atoms of a non-metal or metalloid to those atoms.", "The values leave out spin–orbit coupling.", "The remaining notes are on the crystal's structure and ground state.", "The gap of a halide in r²SCAN+rVV10 is typically 25 to 35% too narrow, by our tests."], "caution": "The crystal's structure or ground state is in some doubt; see the notes after the results.", "values": {"mean_charges_e": {"Ca": 1.75, "Te": 2.79, "F": -0.73}, "charges_of_unlike_sites_e": {"F1": -0.71, "F2": -0.76, "F3": -0.74, "F4": -0.74, "F5": -0.71}, "mean_basin_volumes_Å3": {"Ca": 12.1, "Te": 15.6, "F": 13.3}}, "structure": {"cell": {"a": 17.511, "b": 4.269, "c": 10.123, "beta": 111.02}, "sites": [["Ca", "4e", 0, 0.1287, 0.25], ["Te", "8f", 0.1538, 0.4985, 0.549], ["F", "8f", 0.0612, 0.227, 0.511], ["F", "8f", 0.0658, 0.3386, 0.8614], ["F", "8f", 0.0939, 0.3029, 0.1593], ["F", "8f", 0.1733, 0.167, 0.429], ["F", "8f", 0.1978, 0.2177, 0.706]], "relaxed_in": "r²SCAN+rVV10", "starting_structure": "a calculated one from the Open Quantum Materials Database"}, "ground_state": {"method": "r²SCAN+rVV10", "program": "our DFT code", "energy_above_hull_meV_per_atom": 9, "magnetic_order": "none"}, "notes_on_the_results": {"notes": ["The remaining notes are on the crystal's structure and ground state.", "The crystal's relaxation moved far from the starting structure."]}, "run_times": {"this_property": ["Our DFT code, r²SCAN+rVV10 single point with Bader charges (26 atoms, 108 k-points): 21 s on 16 vCPUs (AMD EPYC)."]}}